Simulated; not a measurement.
{"formula": "ZrRhGa5", "space_group": "P4/mmm", "property": "optical response and colour of a metal", "method": {"name": "r²SCAN", "program": "dft", "known_error": "In our tests on 21 metals, its reflectance near 633 nm missed the measured one by 4 percentage points in the median, but by 19 to 28 in copper, TiN and AuAl₂, and in an earlier test by 38 in VN."}, "notes": ["The spectrum is that of independent particles, without local fields or spin–orbit coupling. The free electrons' damping isn't calculated, but taken as 0.1 eV. The transitions between bands are smeared by 0.1 eV, and their lifetimes, which would smooth peaks and dips, are left out.", "A reflectance is a flat surface's at normal incidence, and the colour is that of its mirror reflection in daylight. They and ε are means over polarisations. The film is free-standing and has that mean ε, and the sunlight is AM1.5G. The sphere is far smaller than the wavelength, and a value for a range is a mean over photon energy.", "The lowest plasmon is taken as the first energy at which ε₁ rises through zero with an ε₂ under 2, or under 5 if that zero is sharp. The strongest peak of energy loss can lie far higher. Over 8 eV ε₁ often grazes zero, so the plasmon can be many eV wide, and another zero could have counted. Its energy hasn't been tested against measurement."], "structure": {"cell": {"a": 4.199, "c": 6.677}, "sites": [["Zr", "1a", 0, 0, 0], ["Rh", "1b", 0, 0, 0.5], ["Ga", "1c", 0.5, 0.5, 0], ["Ga", "4i", 0, 0.5, 0.2951]], "relaxed_in": "r²SCAN", "starting_structure": "a calculated one, made by putting other elements into a structure from the Materials Project or the Crystallography Open Database and relaxing it with the learned potential PET-OMat"}, "values": {"unscreened_plasma_energy_of_free_electrons_eV": 5.72, "least_unscreened_plasma_energy_over_polarisations_eV": 4.2, "polarisation_of_plasmon_and_onset": "across c", "lowest_plasmon_eV": 15.18, "interband_onset_eV": null, "reflectance_percent": {"450 nm": 51, "550 nm": 51, "633 nm": 53, "650 nm": 52}, "permittivity_at_633_nm": {"ε1": 2.9, "ε2": 19}, "interband_ε2": {"0.5 eV": 32, "0.75 eV": 22, "1 eV": 18, "1.25 eV": 22, "1.5 eV": 19, "2 eV": 19, "3 eV": 17, "5 eV": 10}, "colour_CIELAB": {"L*": 77, "a*": 0, "b*": 0, "C*": 1}, "sunlight_absorbed_by_an_opaque_piece_percent": 41, "daylight_through_a_10_nm_film_percent": 23, "width_of_hyperbolic_range_eV": 0.0, "absorption_of_a_small_sphere_in_water_um2_per_um3": {"400 to 700 nm": 14, "700 to 1350 nm": 6.0}, "mean_interband_ε2_from_800_to_2500_nm": 22}, "ground_state": {"method": "r²SCAN", "program": "dft", "energy_above_hull_meV_per_atom": 0, "magnetic_order": "none"}, "notes_on_the_results": {"notes": ["The free electrons' plasma energy is 5.72 eV (6.3 across c and 4.2 along c). The plasmon is given for light polarised across c, where the crystal conducts best. That polarisation's ε₁ first rises through zero at 2.81 eV, but with an ε₂ of 13 that is too damped to count as a plasmon. The lowest zero that is sharp, or has little loss, is the plasmon at 15.18 eV.", "For light polarised across c, the ε₂ of the transitions between bands is already over 1 at 0.3 eV, the lowest energy that is looked at, so no onset is given. A clear window, in which it stays under 1 just above the plasmon, is looked for only where the plasmon lies under 5 eV.", "At 633 nm, by axis, ε is −1.7 + 18i across c and 12 + 22i along c. Depending on the polarisation, it reflects 54% across c and 50% along c, a contrast of 3 points by the unrounded values.", "The absorption of a small sphere of it in water has no strong, clear peak between 0.5 and 5 eV, but rises to 53 μm² per μm³ by 5 eV. The sphere's plasmon needs ε₁ near −3.5 and a small ε₂.", "From 1.03 eV to 2.80 eV, ε₁ is negative for one polarisation and positive for another, and that is the widest of several such stretches. But to count as hyperbolic it has to be larger in size than ε₂ in both, and no such range is 0.05 eV wide. Within that stretch it comes nearest at 1.52 eV, where ε is −8.1 + 20i across c and 7.8 + 19i along c."]}, "run_times": {"this_property": ["r²SCAN single point with independent-particle optics (7 atoms, 512 k-points, 46 empty bands): 7.2 min on 4 vCPUs (AMD EPYC)."]}}